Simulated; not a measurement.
{"formula": "SrMgAgAu", "space_group": "R3m", "property": "relaxed structure and formation energy", "method": {"name": "r²SCAN", "program": "dft", "known_error": "On alloys and other crystals with few anions or none in our tests, it missed measured formation enthalpies by 0.05 eV per atom and volumes by 1.5% on average. Its competing phases and elements may have used any of our builds. Put on one zero, their energies agreed within 0.13 meV per atom in nine of ten, but about one magnetic run in fifty ended in another state."}, "notes": ["A learned potential took the relaxation's first steps, and DFT finished it. No distortion of lower symmetry was looked for, except any that an order of spins or orbitals brings, so the crystal may be unstable against one.", "The values with spin–orbit coupling rest on a further run, with no atom moved. All the others leave it out.", "The hull is built from a list of measured and predicted phases of these elements, in the same method. Most of those were relaxed by a learned potential and then loosely by DFT, which in a few left the potential's cell as it was.", "In our tests the cohesive energies of 22 transition metals missed by 0.4 eV per atom on average, and a compound carries its elements' errors in proportion.", "The states at the Fermi level are averaged over about 0.1 eV.", "The formation energy is relative to fcc Sr (ferromagnetic in r²SCAN, unlike the real metal; the moments lower that metal by about 8 meV per Sr atom), hcp Mg, fcc Ag and fcc Au.", "Our list of phases has no other structure of this formula, so none was compared."], "structure": {"cell": {"a": 4.709, "c": 15.874}, "sites": [["Sr", "3a", 0, 0, 0], ["Mg", "3a", 0, 0, 0.4939], ["Ag", "3a", 0, 0, 0.2029], ["Au", "3a", 0, 0, 0.7977]], "relaxed_in": "r²SCAN", "before_relaxation": {"source": "a calculated one from the Alexandria database", "space_group": "R3m", "cell": {"a": 4.756, "c": 15.825}, "sites": [["Sr", "3a", 0, 0, 0], ["Mg", "3a", 0, 0, 0.4927], ["Ag", "3a", 0, 0, 0.2057], ["Au", "3a", 0, 0, 0.7953]]}}, "values": {"formation_energy_eV_per_atom": -0.485, "energy_above_hull_meV_per_atom": 38, "cohesive_energy_eV_per_atom": 2.93, "band_gap_eV": 0.0, "states_at_fermi_level_per_eV_per_atom": 0.43, "unenhanced_sommerfeld_coefficient_mJ_per_K2_per_mol_of_atoms": 1.01, "density_g_per_cm3": 6.81, "volume_Å3_per_atom": 25.41, "magnetic_order": "none", "formation_energy_with_spin_orbit_eV_per_atom": -0.49, "band_gap_with_spin_orbit_eV": 0.0, "states_at_fermi_level_with_spin_orbit_per_eV_per_atom": 0.43, "dimensions_of_bonding": 3, "is_polar": true, "nearest_neighbours_Å": {"Mg–Au": 2.76, "Mg–Ag": 2.8, "Sr–Au": 3.21}, "neighbours": {"Sr": "4 Au (1 at 3.21 and 3 at 3.42 Å), 4 Ag (1 at 3.22 and 3 at 3.42 Å) and 6 Mg (3 at 3.73 and 3 at 3.86 Å)", "Mg": "3 Au at 2.76 Å, 3 Ag at 2.80 Å and 6 Sr (3 at 3.73 and 3 at 3.86 Å) [distorted icosahedron]", "Ag": "3 Mg at 2.80 Å, 3 Au at 2.95 Å and 4 Sr (1 at 3.22 and 3 at 3.42 Å)", "Au": "3 Mg at 2.76 Å, 3 Ag at 2.95 Å and 4 Sr (1 at 3.21 and 3 at 3.42 Å)"}, "lowest_mixture_of_other_formulas": [{"formula": "SrMg2Au2", "space_group": "I4/mmm", "share_of_atoms": 0.625, "formation_energy_eV_per_atom": -0.664, "structure_is_from": "OQMD"}, {"formula": "SrAg2", "space_group": "Imma", "share_of_atoms": 0.375, "formation_energy_eV_per_atom": -0.287, "structure_is_from": "the Materials Project"}], "energy_above_that_mixture_meV_per_atom": 38}, "notes_on_the_results": {"notes": ["No lower state came from starting with parallel spins."]}, "run_times": {"relaxation_and_ground_state": ["The learned potential PET-MAD, first guess at the structure, which DFT may not use (4 atoms): 14 s on 4 vCPUs (AMD EPYC).", "r²SCAN single point, 4 runs (4 atoms): from 6 s (108 k-points, spin-polarised) to 14 s (320 k-points, light settings) on 4 vCPUs (Intel Xeon), summing to 38 s.", "r²SCAN relaxation (4 atoms, 432 k-points, 4 steps): 25 s on 4 vCPUs (Intel Xeon).", "r²SCAN relaxation (4 atoms, 1,960 k-points, 4 steps): 60 s on 16 vCPUs (Intel Xeon).", "r²SCAN single point with band energies (4 atoms, 675 k-points, bands at 208 k-points): 18 s on 4 vCPUs (Intel Xeon).", "r²SCAN single point with density of states (4 atoms, 1,600 k-points): 29 s on 4 vCPUs (Intel Xeon).", "r²SCAN+SOC single point with density of states (4 atoms, 1,600 k-points): 74 s on 16 vCPUs (Intel Xeon).", "Together these used 44 vCPU-minutes."]}}